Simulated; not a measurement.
{"title": "On InF₃(01-12), BCl₃ hands one Cl to one In atom that has 2 already, and leaves with one of the surface's halogen atoms", "sort": "barrier of a ligand exchange", "process": "A model of a step in thermal atomic layer etching. Materials and reagents are varied systematically, so this pair needn't be a known or workable etch.", "equation": "F* + BCl₃ → Cl* + BFCl₂", "notation": "A star marks what is bound to the surface. Each gas is the one written molecule, though some would condense or form dimers, as those of Al and Ga do strongly.", "surface": "InF₃(01-12). The reacting atom is one of the top In atoms, chosen for its low coordination. Before any exchange it has 6 F as neighbours, of which no F is terminal. Only paths that hand the ligand to that atom were searched. It already carries 2 Cl in place of as many of the surface's F, in the lowest form that a search with the potential and DFT's relaxations found. That state may be metastable, since the learned potential met a form 0.34 eV below its own lowest, in which a ligand was no longer bonded to the reacting atom, and which DFT didn't calculate.", "series": [{"series": "On fluorides and fluorinated surfaces, BCl₃ hands one Cl to a metal atom that has 2 already, and leaves with one of the surface's halogen atoms", "what_changes": "the surface", "here": "InF₃(01-12)"}, {"series": "On InF₃(01-12), a reagent hands one Cl to one In atom that has 2 already, and leaves with one of the surface's halogen atoms", "what_changes": "the reagent", "here": "BCl₃"}, {"series": "On InF₃(01-12), BCl₃ hands one Cl after another to one In atom", "what_changes": "the number that the atom has already", "here": 2}], "method": {"slab": "The slab was cut from the crystal, at r²SCAN+rVV10's lattice, as a stoichiometric and nonpolar one whose ending the learned potential PET-MAD chose. Both its sides were relaxed in r²SCAN+rVV10 before its lowest atoms were held. As it relaxed, the face rebuilt itself, so that its top octahedra share edges in pairs, and none has a terminal F. For this record DFT relaxed all but the 24 held atoms of the slab's 96 (In₂₄Cl₂F₇₀), in a periodic cell of 11.46 by 11.74 Å at 61° (1.17 nm²) that is 25 Å high.", "dft": "Plane-wave PAW DFT, with a cutoff of 570 eV (around which the plane waves fade out), the Γ point alone, Gaussian smearing of 0.02 eV and a dipole correction. Each gas is one molecule in a box, at the same cutoff. Structures were converged on r²SCAN+rVV10's own forces, to 0.03 eV/Å unless a doubt says otherwise, by our optimiser, in which a learned potential only chooses the next point. Each energy is then a single point with a search for lower electronic states, magnetic ones included. The values in HSE06-D3(BJ), rev-vdW-DF2, RPBE and ωB97M-V are such single points on r²SCAN+rVV10's structures, and not those methods' own minima or saddles. RPBE has no dispersion term, so can put a state that dispersion binds, as it does a large adsorbed molecule, far too high.", "search": "Paths were searched with the potential PET-MAD (PET-MAD-S 1.6, learned from r²SCAN without spin), with D3(BJ) added. From 48 choices of reacting atoms it relaxed 206 poses with the bonds half made, tried to climb from 35 of them to saddles, and drove the bonds from 52 other starts, and found 1 path. The choices were of these sorts: B goes to a bridging F of the same In atom; B goes to a bridging F that isn't bonded to that In atom. One of the lowest paths was then tried in DFT. Each saddle has a negative curvature in DFT, and was followed down on both sides. A lower path, or another reaction altogether, may exist. Any barrier between the gas and the path's start wasn't searched for in DFT. Where a path's products lie above its saddle, it was ranked mostly by their energy in the potential.", "zero_point_terms": "They are harmonic, from the vibrations of 6 atoms at and around the reacting bonds, with all the others held. None is given for a value whose free molecule isn't wholly among those atoms.", "warnings": "The optimiser's points go through the program's interface for dynamics, which can warn of a trajectory's energy whenever the search jumps to an unrelated structure. A real change of electronic state at a given structure shows against its single point, and is then listed as a doubt."}, "known_errors": ["This sort missed our check against the temperatures at which chlorosilanes begin to exchange Cl for F on fluoride powders, which tests only an order. Over 14 cases, the path's highest point over the free reagent in r²SCAN+rVV10 put 16 of 22 like pairs (73%) in the measured order, where the mark was 75% and chance gives 50%. No other reagent or sort of surface was tested. Si(CH₃)₄, which doesn't react, lay above SiCl₄ on 5 of the 5 fluorides that have both values, where the mark was 5 of 6. No single step's measured barrier was found.", "A search with twice the effort and another seed led DFT to a highest saddle or a product over 0.1 eV lower in 8 of 28 repeated cases (by up to 1.19 eV), and to another sort of outcome in 3. On bare oxides alone, it found a lower one in 4 of 7. A finer k-mesh changed 14 cases' energies by 0.003 eV on average (0.4% of their mean size), and by at most 0.01.", "Molecules and crystals passed our check of the changes between like cases, against measured or tabulated enthalpies, which include the vibrations that these energies lack. r²SCAN+rVV10's mean errors, with their shares of the enthalpies' mean size, were 0.17 eV (5%) for 19 sublimations of halides, 0.10 eV (9%) for 13 gaseous dimers and adducts, 0.31 eV (33%) for 9 gas reactions that each exchange two to four F for Cl (half of it from InF₃ alone) and 0.33 eV (35%) for 4 reactions that form gaseous acetylacetonates. In the first two groups its values mostly lie above the enthalpies. On r²SCAN+rVV10's structures the four shares were 4, 8, 50 and 52% in HSE06-D3(BJ); 11, 10, 39 and 46% in rev-vdW-DF2; 43, 42, 41 and 53% in RPBE; 4, 5, 35 and 24% in ωB97M-V.", "Energies are electronic ones, extrapolated to no smearing, with no zero-point, thermal or entropy terms and no spin–orbit coupling. They hold for this slab and coverage, and the slab's size wasn't varied for this case.", "No deeper bound state was searched for in this case."], "doubts": ["Some of these results are doubtful; see the notes after them."], "reacting_bonds": {"site_and_mechanism": "B goes to a bridging F that isn't bonded to that In atom", "bonds_to_form": ["Cl100–In22", "B97–F88"], "bonds_to_break": ["B97–Cl100"], "bonds_free_to_break_or_stay": ["F88–In17", "F88–In21"]}, "outcome": "Three saddles were found on the path. The step's largest rise is from intermediate 2 to the products apart.", "values": [{"quantity": "barrier", "definition": "The energy of saddle 2 less that of intermediate 2. It's the path's largest rise from a minimum to a later saddle. Each method takes its own largest such value, among the sound states that it calculated, so in RPBE it's from intermediate 2 to saddle 3.", "eV": {"r²SCAN+rVV10": 0.91, "HSE06-D3(BJ)": 0.91, "rev-vdW-DF2": 0.8, "RPBE": 0.9, "ωB97M-V": 0.81}, "agreement": "The slab's 4 methods with dispersion span 0.11 eV, or 12% of r²SCAN+rVV10's value.", "zero_point_term_to_add_eV": {"r²SCAN+rVV10": 0.01}}, {"quantity": "saddle's energy from the gas", "definition": "The energy of saddle 1 less that of the reactants apart. It's negative where the saddle lies below the gas's level. Each method takes its own largest such value, among the sound states that it calculated, so in RPBE it's from the reactants apart to saddle 3.", "eV": {"r²SCAN+rVV10": -0.43, "HSE06-D3(BJ)": -0.39, "rev-vdW-DF2": -0.28, "RPBE": 0.51, "ωB97M-V": -0.43}, "agreement": "The slab's 4 methods with dispersion agree on the sign, and span 0.15 eV, or 35% of r²SCAN+rVV10's value. RPBE, without dispersion, has the opposite sign to r²SCAN+rVV10."}, {"quantity": "reverse barrier", "definition": "The energy of saddle 1 less that of intermediate 2. It's the largest such rise on the way back from the path's end.", "eV": {"r²SCAN+rVV10": 1.12, "HSE06-D3(BJ)": 1.16, "rev-vdW-DF2": 1.06, "RPBE": 0.8, "ωB97M-V": 1.1}, "agreement": "The slab's 4 methods with dispersion span 0.10 eV, or 9% of r²SCAN+rVV10's value.", "zero_point_term_to_add_eV": {"r²SCAN+rVV10": -0.02}}, {"quantity": "largest rise, with further reactions", "definition": "Each method's own largest rise from one state to a later one, between the reactants and the products, among the states that it calculated. In r²SCAN+rVV10 it's from intermediate 2 to the products apart. It isn't that of the equation as written, since other bonds have changed too (in the surface after the step, In22–Cl96 parted).", "eV": {"r²SCAN+rVV10": 1.59, "HSE06-D3(BJ)": 1.5, "rev-vdW-DF2": 1.29, "RPBE": 0.9, "ωB97M-V": 1.49}, "agreement": "The slab's 4 methods with dispersion span 0.30 eV, or 19% of r²SCAN+rVV10's value."}, {"quantity": "adsorption energy", "definition": "The energy of intermediate 2 less that of the reactants apart. It's negative where the gas binds. That state is a chemically bound adduct, with B97–F88 formed. Only places near the reacting sites were searched.", "eV": {"r²SCAN+rVV10": -1.55, "HSE06-D3(BJ)": -1.56, "rev-vdW-DF2": -1.35, "RPBE": -0.39, "ωB97M-V": -1.52}, "agreement": "The slab's 4 methods with dispersion agree on the sign, and span 0.21 eV, or 14% of r²SCAN+rVV10's value. RPBE, without dispersion, has the same sign as r²SCAN+rVV10."}, {"quantity": "reaction energy, with further reactions", "definition": "The energy of the products apart less that of the reactants apart. It's negative where the step releases energy. The surface after was relaxed from this path's end, and may not be in its lowest form. It isn't that of the equation as written, since other bonds have changed too (in the surface after the step, In22–Cl96 parted).", "eV": {"r²SCAN+rVV10": 0.05, "HSE06-D3(BJ)": -0.05, "rev-vdW-DF2": -0.06, "RPBE": 0.01, "ωB97M-V": -0.03}, "agreement": "The slab's 4 methods with dispersion disagree on the sign, and span 0.11 eV."}, {"quantity": "reaction energy before anything leaves, with further reactions", "definition": "The energy of the path's end less that of the reactants apart. It isn't that of the equation as written, since other bonds have changed too (in the path's end, In22–Cl96 parted).", "eV": {"r²SCAN+rVV10": -1.26, "HSE06-D3(BJ)": -1.22, "rev-vdW-DF2": -1.09, "RPBE": 0.13, "ωB97M-V": -1.26}, "agreement": "The slab's 4 methods with dispersion agree on the sign, and span 0.17 eV, or 13% of r²SCAN+rVV10's value. RPBE, without dispersion, has the opposite sign to r²SCAN+rVV10."}, {"quantity": "desorption energy of what leaves, with further reactions", "definition": "The energy of the products apart less that of the path's end. It includes the surface's relaxation afterwards, and no barrier to it was searched for. It isn't that of the equation as written, since other bonds have changed too (in the surface after the step, In22–Cl96 parted; in the path's end, In22–Cl96 parted).", "eV": {"r²SCAN+rVV10": 1.31, "HSE06-D3(BJ)": 1.17, "rev-vdW-DF2": 1.03, "RPBE": -0.12, "ωB97M-V": 1.23}, "agreement": "The slab's 4 methods with dispersion agree on the sign, and span 0.28 eV, or 21% of r²SCAN+rVV10's value. RPBE, without dispersion, has the opposite sign to r²SCAN+rVV10."}, {"quantity": "reaction energy once the surface has settled", "definition": "The same equation's energy, with the surface after in the lowest form that a separate search found for the ligand on that atom. It was relaxed by DFT, at a cutoff of 570 eV throughout, and no path to it was calculated. This record's doubts don't cover that form. In that form, 1 Cl lies under the surface, and no way there was calculated. So that state's energy isn't that of binding on top.", "eV": {"r²SCAN+rVV10": -0.51, "rev-vdW-DF2": -0.51, "RPBE": -0.27, "HSE06-D3(BJ)": -0.57, "ωB97M-V": -0.57}, "agreement": "The slab's 4 methods with dispersion agree on the sign, and span 0.06 eV, or 12% of r²SCAN+rVV10's value. RPBE, without dispersion, has the same sign as r²SCAN+rVV10."}], "notes": ["Where two minima follow each other on the path, the saddle between them wasn't located. They can differ in conformation or in bonding.", "No rate is given, since the barrier or the vibrations that were calculated don't support one."], "states": {"about": "All of these are r²SCAN+rVV10's, unless a key names another method. An atom's number is its place in the cell, and a bonded neighbour is any atom within about 1.3 times the sum of the covalent radii, which at a saddle can be a mere contact. Energies count from the surface before the step, with any arriving gas far away. An imaginary wavenumber is from DFT's curvature along a direction that the optimiser's model gave, so its size is a lower limit. Stiff vibrations are the harmonic ones above 1300 cm⁻¹, of the atoms around the reacting bonds alone. A slab's gap and edges are those of the whole thin slab at its k-points, surface states and underside included, so they aren't the material's own. Where a molecule has no bound empty level, its LUMO is a state of its box. The dipole is the whole cell's, and is positive where its positive end is on top. A bond is called parted once it's over a fifth longer than at first, so its atoms can still be bonded neighbours.", "in_order": [{"state": "the surface before the step", "is": "a minimum", "lengths_Å": {"F88–In17": 2.12, "F88–In21": 2.16}, "bonded_neighbours_Å": {"In17": "F67 2.07, F68 2.08, F72 2.09, F70 2.10, F69 2.11, F88 2.12", "In21": "F75 2.07, F35 2.08, F70 2.09, F43 2.11, F88 2.16, Cl95 2.50", "In22": "F85 2.07, F41 2.08, F73 2.10, F87 2.12, Cl95 2.46, Cl96 2.57", "F88": "In17 2.12, In21 2.16"}, "bader_charges_e": {"In17": 2.23, "In21": 2.15, "In22": 2.08, "F88": -0.74}, "gap_eV": {"r²SCAN+rVV10": 3.78, "HSE06-D3(BJ)": 4.82}, "band_edges_from_the_vacuum_eV": {"r²SCAN+rVV10": {"highest_filled": -8.6, "lowest_empty": -4.82}, "HSE06-D3(BJ)": {"highest_filled": -9.31, "lowest_empty": -4.49}}, "dipole_e_Å": 0.0}, {"state": "the arriving gas", "is": "a molecule of BCl₃", "lengths_Å": {"B97–Cl100": 1.74}, "bonded_neighbours_Å": {"B97": "Cl98 1.74, Cl99 1.74, Cl100 1.74", "Cl100": "B97 1.74"}, "bader_charges_e": {"B97": 2.12, "Cl100": -0.71}, "homo_lumo_gap_eV": {"r²SCAN+rVV10": 5.6, "HSE06-D3(BJ)": 6.52}}, {"state": "the path's start", "is": "a minimum", "energy_eV": -0.44, "lengths_Å": {"Cl100–In22": 5.43, "B97–F88": 2.55, "B97–Cl100": 1.73, "F88–In17": 2.18, "F88–In21": 2.13}, "bonded_neighbours_Å": {"In17": "F67 2.07, F68 2.09, F72 2.09, F69 2.10, F70 2.10, F88 2.18, Cl98 3.01", "In21": "F75 2.07, F35 2.07, F70 2.09, F43 2.10, F88 2.13, Cl95 2.51", "In22": "F85 2.07, F41 2.08, F73 2.10, F87 2.12, Cl95 2.46, Cl96 2.57", "F88": "In21 2.13, In17 2.18", "B97": "Cl100 1.73, Cl99 1.73, Cl98 1.77", "Cl100": "B97 1.73"}, "bader_charges_e": {"In17": 2.22, "In21": 2.15, "In22": 2.08, "F88": -0.75, "B97": 2.13, "Cl100": -0.7, "sum over the atoms from the gas": 0.04}, "gap_eV": {"r²SCAN+rVV10": 3.51, "HSE06-D3(BJ)": 4.52}, "dipole_e_Å": 0.1, "other_bonds_since_the_reactants": "In17–Cl98 formed"}, {"state": "saddle 1", "is": "a saddle", "energy_eV": -0.43, "lengths_Å": {"Cl100–In22": 5.41, "B97–F88": 2.25, "B97–Cl100": 1.74, "F88–In17": 2.25, "F88–In21": 2.13}, "angles_deg": {"B97–Cl100–In22": 98, "Cl100–B97–F88": 99, "In17–F88–B97": 105, "In21–F88–B97": 150}, "imaginary_wavenumber_per_cm": 55, "bonded_neighbours_Å": {"In17": "F67 2.08, F72 2.09, F69 2.09, F68 2.09, F70 2.10, F88 2.25, Cl98 2.87", "In21": "F35 2.07, F75 2.07, F70 2.09, F43 2.10, F88 2.13, Cl95 2.51", "In22": "F85 2.07, F41 2.08, F73 2.10, F87 2.12, Cl95 2.46, Cl96 2.57", "F88": "In21 2.13, In17 2.25", "B97": "Cl100 1.74, Cl99 1.74, Cl98 1.79", "Cl100": "B97 1.74"}, "bader_charges_e": {"In17": 2.22, "In21": 2.15, "In22": 2.08, "F88": -0.76, "B97": 2.13, "Cl100": -0.71}, "gap_eV": {"r²SCAN+rVV10": 3.43, "HSE06-D3(BJ)": 4.43}, "dipole_e_Å": 0.04, "other_bonds_since_the_reactants": "In17–Cl98 formed"}, {"state": "intermediate 1", "is": "a minimum", "energy_eV": -1.43, "lengths_Å": {"Cl100–In22": 5.88, "B97–F88": 1.42, "B97–Cl100": 1.78, "F88–In17": 3.56, "F88–In21": 2.24}, "other_bonds_since_the_reactants": "In17–Cl98 formed"}, {"state": "intermediate 2", "is": "a minimum", "energy_eV": -1.55, "lengths_Å": {"Cl100–In22": 6.04, "B97–F88": 1.33, "B97–Cl100": 1.8, "F88–In17": 4.88, "F88–In21": 4.81}, "bonded_neighbours_Å": {"In17": "F67 2.04, F68 2.06, F70 2.08, F72 2.09, F69 2.10, Cl98 2.53", "In21": "F75 2.07, F70 2.07, F35 2.08, F43 2.08, Cl95 2.51, Cl99 2.58", "In22": "F85 2.08, F41 2.08, F73 2.10, F87 2.12, Cl95 2.49, Cl96 2.55", "F88": "B97 1.33", "B97": "F88 1.33, Cl100 1.80, Cl98 1.97, Cl99 1.98", "Cl100": "B97 1.80"}, "bader_charges_e": {"In17": 2.17, "In21": 2.1, "In22": 2.08, "F88": -0.85, "B97": 2.18, "Cl100": -0.71}, "gap_eV": {"r²SCAN+rVV10": 3.24, "HSE06-D3(BJ)": 4.2}, "dipole_e_Å": -0.31, "other_bonds_since_the_reactants": "In17–Cl98 and In21–Cl99 formed"}, {"state": "saddle 2", "is": "a saddle", "energy_eV": -0.64, "lengths_Å": {"Cl100–In22": 4.49, "B97–F88": 1.3, "B97–Cl100": 3.27, "F88–In17": 5.03, "F88–In21": 5.75}, "angles_deg": {"B97–Cl100–In22": 140, "Cl100–B97–F88": 81, "In17–F88–B97": 30, "In21–F88–B97": 12}, "imaginary_wavenumber_per_cm": 48, "stiff_vibrations_per_cm": [1366], "bonded_neighbours_Å": {"In17": "F67 2.03, F68 2.03, F72 2.05, F69 2.05, F70 2.07, Cl98 2.84", "In21": "F75 2.01, F35 2.02, F43 2.09, F70 2.09, Cl95 2.37", "In22": "F85 2.06, F41 2.11, F73 2.13, F87 2.14, Cl96 2.41, Cl95 2.62", "F88": "B97 1.30", "B97": "F88 1.30, Cl99 1.74, Cl98 1.79", "Cl100": "In24 2.36"}, "bader_charges_e": {"In17": 2.2, "In21": 2.1, "In22": 2.05, "F88": -0.83, "B97": 2.27, "Cl100": -0.61}, "gap_eV": {"r²SCAN+rVV10": 2.68, "HSE06-D3(BJ)": 3.64}, "dipole_e_Å": -0.14, "other_bonds_since_the_reactants": "In17–Cl98 and In24–Cl100 formed, and In24–Cl96 parted"}, {"state": "intermediate 3", "is": "a minimum", "energy_eV": -0.67, "lengths_Å": {"Cl100–In22": 4.23, "B97–F88": 1.3, "B97–Cl100": 3.61, "F88–In17": 4.87, "F88–In21": 5.73}, "other_bonds_since_the_reactants": "In17–Cl98, In23–Cl96 and In24–Cl100 formed, and In24–Cl96 parted"}, {"state": "intermediate 4", "is": "a minimum", "energy_eV": -1.18, "lengths_Å": {"Cl100–In22": 3.6, "B97–F88": 1.32, "B97–Cl100": 3.76, "F88–In17": 4.2, "F88–In21": 4.92}, "other_bonds_since_the_reactants": "In17–Cl98, In21–Cl99, In23–Cl96, In24–Cl100 and F69–B97 formed, and In24–Cl96 parted"}, {"state": "saddle 3", "is": "a saddle", "energy_eV": -1.15, "lengths_Å": {"Cl100–In22": 2.7, "B97–F88": 1.32, "B97–Cl100": 4.15, "F88–In17": 4.25, "F88–In21": 4.91}, "angles_deg": {"B97–Cl100–In22": 134, "Cl100–B97–F88": 51, "In17–F88–B97": 35, "In21–F88–B97": 17}, "imaginary_wavenumber_per_cm": 41, "bonded_neighbours_Å": {"In17": "F67 2.01, F72 2.01, F68 2.02, F70 2.05, Cl98 2.55", "In21": "F35 2.04, F75 2.04, F43 2.07, F70 2.10, Cl95 2.42, Cl99 2.74", "In22": "F87 2.09, F85 2.09, F41 2.15, F73 2.16, Cl95 2.50, Cl100 2.70, Cl96 2.92", "F88": "B97 1.32", "B97": "F88 1.32, F69 1.45, Cl99 1.87, Cl98 1.93", "Cl100": "In24 2.42, In22 2.70"}, "bader_charges_e": {"In17": 2.16, "In21": 2.1, "In22": 2.05, "F88": -0.84, "B97": 2.32, "Cl100": -0.55}, "gap_eV": {"r²SCAN+rVV10": 2.63, "HSE06-D3(BJ)": 3.63}, "dipole_e_Å": -0.17, "other_bonds_since_the_reactants": "In17–Cl98, In21–Cl99, In23–Cl96, In24–Cl100 and F69–B97 formed, and In17–F69 and In24–Cl96 parted"}, {"state": "the path's end", "is": "a minimum", "energy_eV": -1.26, "lengths_Å": {"Cl100–In22": 2.58, "B97–F88": 1.32, "B97–Cl100": 4.31, "F88–In17": 4.21, "F88–In21": 4.9}, "bonded_neighbours_Å": {"In17": "F67 2.01, F72 2.02, F68 2.03, F70 2.06, F69 2.57, Cl98 2.54", "In21": "F35 2.05, F75 2.05, F43 2.06, F70 2.11, Cl95 2.45, Cl99 2.70", "In22": "F87 2.07, F41 2.09, F85 2.09, F73 2.11, Cl95 2.49, Cl100 2.58", "F88": "B97 1.32", "B97": "F88 1.32, F69 1.44, Cl99 1.88, Cl98 1.93", "Cl100": "In24 2.45, In22 2.58"}, "bader_charges_e": {"In17": 2.16, "In21": 2.09, "In22": 2.07, "F88": -0.84, "B97": 2.32, "Cl100": -0.54}, "gap_eV": {"r²SCAN+rVV10": 2.0, "HSE06-D3(BJ)": 2.99}, "dipole_e_Å": -0.37, "other_bonds_since_the_reactants": "In17–Cl98, In21–Cl99, In23–Cl96, In24–Cl100 and F69–B97 formed, and In17–F69, In22–Cl96 and In24–Cl96 parted"}, {"state": "the surface after the step", "is": "a minimum", "lengths_Å": {"Cl100–In22": 2.57}, "bonded_neighbours_Å": {"In17": "F67 1.99, F68 2.01, F72 2.06, F70 2.06, F69 2.09", "In21": "F35 2.01, F75 2.06, F43 2.06, F70 2.11, Cl95 2.40", "In22": "F87 2.05, F85 2.08, F73 2.10, F41 2.12, Cl100 2.57, Cl95 2.58", "Cl100": "In24 2.49, In22 2.57"}, "bader_charges_e": {"In17": 2.22, "In21": 2.11, "In22": 2.08, "Cl100": -0.55}, "gap_eV": {"r²SCAN+rVV10": 1.97, "HSE06-D3(BJ)": 2.95}, "band_edges_from_the_vacuum_eV": {"r²SCAN+rVV10": {"highest_filled": -7.44, "lowest_empty": -5.46}, "HSE06-D3(BJ)": {"highest_filled": -8.09, "lowest_empty": -5.14}}, "dipole_e_Å": -0.45, "other_bonds_since_the_reactants": "In23–Cl96 and In24–Cl100 formed, and In22–Cl96 and In24–Cl96 parted"}, {"state": "the leaving gas", "is": "a molecule of BCl₂F", "lengths_Å": {"B97–F88": 1.31}, "stiff_vibrations_per_cm": [1320], "bonded_neighbours_Å": {"F88": "B97 1.31", "B97": "F88 1.31, Cl98 1.74, Cl99 1.74"}, "bader_charges_e": {"F88": -0.84, "B97": 2.27}, "homo_lumo_gap_eV": {"r²SCAN+rVV10": 6.59, "HSE06-D3(BJ)": 7.53}}]}, "structures": {"about": "Positions in Å of the reacting groups and the atoms that hold them, with the vacuum along +z. The minima and saddles are r²SCAN+rVV10's. The slab is periodic in its plane, so two bonded atoms may be printed a cell apart.", "the path's start": "In17 13.02 4.96 14.95; In21 10.51 2.62 14.95; In22 13.47 -0.08 14.98; In24 10.17 7.71 14.90; F35 9.98 1.86 13.09; F41 12.84 0.63 13.13; F43 8.81 1.56 15.57; F67 14.21 6.61 15.36; F68 12.94 5.82 13.05; F69 11.41 6.20 15.49; F70 12.15 3.37 13.89; F72 14.91 4.09 14.75; F73 14.67 1.55 15.53; F75 9.06 4.10 14.82; F85 14.92 -1.02 13.84; F87 12.00 -1.58 14.66; F88 11.68 3.83 16.26; Cl95 11.64 0.86 16.33; Cl96 14.91 -1.22 16.79; B97 12.54 4.44 18.58; Cl98 14.09 4.69 17.75; Cl99 11.45 5.78 18.77; Cl100 17.96 -7.34 19.34", "saddle 1": "In17 13.02 4.98 14.98; In21 10.49 2.61 14.94; In22 13.48 -0.08 14.97; In24 10.16 7.71 14.91; F35 9.99 1.85 13.08; F41 12.84 0.64 13.12; F43 8.78 1.56 15.57; F67 14.22 6.64 15.30; F68 12.94 5.80 13.06; F69 11.40 6.19 15.48; F70 12.17 3.36 13.94; F72 14.90 4.09 14.85; F73 14.67 1.55 15.55; F75 9.05 4.09 14.78; F85 14.93 -1.01 13.84; F87 12.03 -1.59 14.63; F88 11.60 3.82 16.29; Cl95 11.63 0.84 16.31; Cl96 14.89 -1.22 16.78; B97 12.06 4.50 18.39; Cl98 13.64 5.09 17.78; Cl99 10.74 5.63 18.55; Cl100 17.75 -7.29 19.20", "saddle 2": "In17 13.34 5.07 14.69; In21 10.39 2.57 14.69; In22 13.32 -0.12 15.04; In24 10.33 7.47 15.07; F35 10.14 1.71 12.88; F41 13.05 0.76 13.14; F43 8.70 1.52 15.31; F67 14.39 6.66 15.39; F68 13.08 5.95 12.87; F69 11.45 5.67 15.22; F70 12.22 3.41 14.14; F72 15.06 3.98 14.81; F73 14.75 1.36 15.61; F75 9.08 4.08 14.51; F85 14.99 -1.12 14.38; F87 11.89 -1.34 14.01; F88 11.70 5.58 19.42; Cl95 11.67 1.44 16.35; Cl96 12.65 -1.57 16.84; B97 11.65 4.97 18.27; Cl98 13.22 4.63 17.49; Cl99 10.15 4.33 17.68; Cl100 16.55 -2.26 17.31", "saddle 3": "In17 13.54 5.00 14.66; In21 10.31 2.58 14.81; In22 13.38 -0.19 15.02; In24 10.09 7.68 14.86; F35 10.15 1.77 12.95; F41 12.95 0.77 13.14; F43 8.61 1.55 15.38; F67 14.37 6.70 15.34; F68 12.94 5.93 12.97; F69 11.31 5.91 15.70; F70 12.03 3.66 14.27; F72 15.24 3.95 14.48; F73 14.71 1.45 15.44; F75 9.06 4.09 14.23; F85 14.88 -1.04 13.83; F87 12.12 -1.53 14.02; F88 11.18 6.26 17.96; Cl95 11.74 1.25 16.24; Cl96 11.87 -1.84 16.89; B97 11.33 5.33 17.02; Cl98 13.07 4.51 17.13; Cl99 10.01 4.01 17.13; Cl100 15.14 -1.25 16.77", "the path's end": "In17 13.47 4.99 14.73; In21 10.27 2.52 14.86; In22 13.45 0.01 14.92; In24 9.99 7.73 14.88; F35 10.14 1.77 12.96; F41 12.90 0.80 13.07; F43 8.50 1.60 15.40; F67 14.29 6.72 15.33; F68 12.87 5.88 13.01; F69 11.24 5.87 15.67; F70 12.05 3.53 14.38; F72 15.21 4.03 14.42; F73 14.65 1.65 15.47; F75 9.09 4.08 14.23; F85 14.97 -0.91 13.80; F87 12.22 -1.56 14.39; F88 11.03 6.27 17.91; Cl95 11.59 0.99 16.24; Cl96 11.27 -2.21 17.36; B97 11.24 5.33 17.01; Cl98 13.00 4.55 17.19; Cl99 9.98 3.95 17.13; Cl100 14.80 -1.21 16.74"}, "notes_on_the_results": {"doubts": ["By the path's end, In22–Cl96 parted too. The equation doesn't show that, and the energies include it.", "At saddle 2 none of the step's own bonds is clearly forming or breaking: each is either well beyond a bond's length or little changed by the unstable mode, in which Cl96 moves most. So it's either a very loose saddle or that of another motion on the way, such as a group's turning. Values that rest on it are this path's, and a better path may lie lower.", "This path leaves the surface 0.56 eV above its lowest form, so its reaction energy, and any rise to its products, overstate what the exchange has to cost."]}, "run_times": ["search for low forms with the learned potential PET-MAD and D3(BJ), 3 runs (96 atoms): 831 to 1,127 s each on 16 vCPUs (AMD EPYC, Intel Xeon).", "r²SCAN+rVV10 relaxation, with the learned potential PET-MAD choosing the steps, 12 runs (96 to 100 atoms): 27 to 210 s each on 16 vCPUs (AMD EPYC, Intel Xeon).", "r²SCAN+rVV10 single point, with a search for lower electronic states, 21 runs (96 to 100 atoms): 36 to 184 s each on 16 vCPUs (AMD EPYC, AMD EPYC 9755, Intel Xeon, Intel Xeon 6975P-C).", "search for a molecule's low forms with the learned potential OrbMol-v2, 2 runs (4 atoms): 10 to 11 s each on 8 vCPUs (AMD EPYC).", "search for the step's paths with the learned potential PET-MAD and D3(BJ) (100 atoms): 8,350 s on 16 vCPUs (AMD EPYC).", "r²SCAN+rVV10 relaxation of a molecule in the DFT code, with the learned potential PET-MAD choosing the steps, 3 runs (4 atoms): 17 to 68 s each on 8 vCPUs (AMD EPYC, Intel Xeon).", "r²SCAN+rVV10 single point of a molecule in the DFT code, with a search for lower electronic states, 5 runs (4 atoms): 17 to 74 s each on 8 vCPUs (AMD EPYC, Intel Xeon).", "r²SCAN+rVV10 search for saddles and their ends in the DFT code, with the learned potential PET-MAD choosing the steps (100 atoms): 1,692 s on 16 vCPUs (Intel Xeon).", "rev-vdW-DF2 single point of a molecule in the DFT code, with a search for lower electronic states, 4 runs (4 atoms): 12 to 36 s each on 8 vCPUs (AMD EPYC).", "RPBE single point of a molecule in the DFT code, with a search for lower electronic states, 4 runs (4 atoms): 7 to 18 s each on 8 vCPUs (AMD EPYC).", "HSE06-D3(BJ) single point of a molecule in the DFT code, with a search for lower electronic states, 4 runs (4 atoms): 13 to 36 s each on 8 vCPUs (AMD EPYC).", "ωB97M-V single point of a molecule in the DFT code, with a search for lower electronic states, 4 runs (4 atoms): 33 to 93 s each on 8 vCPUs (AMD EPYC).", "rev-vdW-DF2 single point, with a search for lower electronic states, 4 runs (96 atoms): 29 to 37 s each on 16 vCPUs (AMD EPYC).", "RPBE single point, with a search for lower electronic states, 4 runs (96 atoms): 19 to 64 s each on 16 vCPUs (AMD EPYC, Intel Xeon).", "HSE06-D3(BJ) single point, with a search for lower electronic states (96 atoms): 16 s on one H100.", "ωB97M-V single point, with a search for lower electronic states (96 atoms): 21 s on one H100.", "rev-vdW-DF2 single points on 7 structures in the DFT code, with a search for lower electronic states (100 atoms): 475 s on 16 vCPUs (Intel Xeon).", "RPBE single points on 7 structures in the DFT code, with a search for lower electronic states (100 atoms): 153 s on 16 vCPUs (AMD EPYC).", "HSE06-D3(BJ) single points on 7 structures in the DFT code, with a search for lower electronic states (100 atoms): 110 s on one H100.", "ωB97M-V single points on 7 structures in the DFT code, with a search for lower electronic states (100 atoms): 161 s on one H100.", "r²SCAN+rVV10 force constants by finite differences in the DFT code, 8 runs (96 to 100 atoms): 283 to 848 s each on 16 vCPUs (AMD EPYC, Intel Xeon).", "r²SCAN+rVV10 force constants by finite differences in the DFT code, 2 runs (4 atoms): 44 to 75 s each on 8 vCPUs (Intel Xeon).", "HSE06-D3(BJ) single point, with a search for lower electronic states, 3 runs (96 atoms): 14 to 15 s each on one H200.", "ωB97M-V single point, with a search for lower electronic states, 3 runs (96 atoms): 20 to 23 s each on one H200.", "r²SCAN+rVV10 relaxation of a molecule in the DFT code, with the learned potential OrbMol-v2 choosing the steps, 2 runs (4 atoms): 14 to 22 s each on 16 vCPUs (AMD EPYC)."]}